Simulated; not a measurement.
{"material": "amorphous Si₂N₂O", "defect": "interstitial Cu", "method": "These results are calculated by density functional theory, in the hybrid HSE06 unless a key names another functional. The film is modelled by 6 periodic cells, with no surface, which were chosen from 32 for a low energy, a wide gap and few dangling bonds. First the learned potential PET-MAD-S 1.6 quenched 1 from the melt at about 60 K/ps, with springs to keep hot anions from pairing; learned NEP potentials quenched 5 from the melt at about 4 K/ps and a chosen density, with springs against gas molecules, and the learned PET-MAD-S 1.6 annealed those. r²SCAN then aged each by keeping whichever of over 100 local disturbances lowered it, and r²SCAN+rVV10 relaxed it to zero stress. Plain r²SCAN then relaxed its atoms once more. Each site is a random hollow of a cell. The film only relaxes about the defect, and isn't melted or annealed with it, so an impurity that was there during growth may be bonded otherwise. The search can move the defect by a bond or more, and to another place at each charge. Our plane-wave PAW DFT code relaxed each charge at fixed volume and spin, first in r²SCAN (500 eV) from distorted starts and from the neighbouring charges' structures, and then in HSE06 (450 eV) from the best of those, at the k-point (¼, ¼, ¼), with Γ too for the band edges. Spin–orbit coupling and zero-point motion are left out. Charged cells have Kumagai and Oba's correction, and vertical levels that of Gake et al., both in our own code, with the film's dielectric constants from perturbation theory in r²SCAN, at Γ in one to three of its cells.", "known_error": "In our tests, mostly on vacancies, H and main-group guests in oxides and nitrides, a site's thermodynamic level in HSE06 moved by 0.05 eV in VASP at the same structures (root mean square), by 0.2 in a cell four times as large, and by 0.2 with 60% more starts, which moved a mean of six sites by 0.1. Most hardly moved, and a few by 1 eV or more. Those starts moved HSE06's vertical levels by 0.4 eV, and formation energies in both HSE06 and r²SCAN by 0.2, apart from two sites in Si₃N₄. Where we compared them, HSE06's gaps of such cells lay from about 1.5 eV under measured ones (SiO₂ and AlN) to about 1 over (Nb₂O₅), so whether a level near an edge is in a real film's gap isn't settled.", "check_against_measurements": "We found no measured level of an identified defect in an amorphous nitride. In HSE06, eleven vertical levels in amorphous oxides were 0.9 eV from measured absorption, photoemission and detrapping energies (root mean square), which misses our bar of 0.6, though an absorption also has the attraction that these leave out. The error in a change was 1.2 eV, against 2.1 for predicting none. HSE06's thermodynamic levels in two silicate glasses failed against redox potentials in melts: under 80% of pairs were in order, and changes were worse than predicting none. A melt compensates each charge and these cells don't, and the errors follow the defect's charge, by about 1 eV for each unit.", "definitions": "A level is the Fermi level at which two relaxed charges are equal in energy, whatever barrier lies between them. A vertical level keeps the atoms of its first charge, and has no attraction between electron and hole. Each method's edges are its own highest filled and lowest empty levels of the same cell with nothing added. They can be tail states, and they and the film's own traps can lie on the miscoordinated atoms that a fast quench leaves. U is the level at which a charge gains an electron less that at which it loses one. It is given only at sites where every carrier is on or beside the defect, and the spin on the Cu changes in both steps with no bond between anions made or broken, so its mean needn't be the difference of the mean levels. A carrier counts as spread if under about half of it lies in a sphere of 15 atoms' volume. So small a cell can't hold a shallow, hydrogen-like state. A state with no unpaired electron is spin-restricted. Each method has its own state of each charge, which is the lowest that it found, except that one with a spread carrier has to be 0.7 eV lower to count, and one with a carrier trapped elsewhere 0.5 eV. Charges that weren't tried can be lower, as the film itself can trap further carriers. A bond is any contact within 0.45 Å of the covalent radii's sum that no third atom bridges at over 80°. Formation energies have the Fermi level at the method's own valence edge, and exchange atoms with fcc Cu. They leave out what the glass itself gained, where undoing the defect shows a gain. If the Cu held all the change, its formal valence would be the charge. An atom's spin or share is that in its Voronoi cell.", "charges_tried": ["+2", "+1", "0", "−1"], "charges_left_out_as_too_large_for_the_cell": ["+3"], "site": "3 of 6", "place_angstrom": [8.34, 6.89, 7.47], "the_host_cells_atoms_by_number_of_bonds_in_r2scan": {"N": {"2": 1, "3": 42, "4": 1}, "O": {"2": 22}, "Si": {"4": 44}}, "structure_before_relaxing_made_from_the_r2scan_host": {"lattice_angstrom": [[10.882, 0.043, 0.028], [0.043, 10.531, -0.112], [0.028, -0.112, 10.928]], "positions_angstrom": {"N1": [3.54, 1.75, 7.59], "N2": [4.37, 1.35, 4.31], "N3": [6.91, 5.54, 5.62], "N4": [8.77, 7.48, 9.7], "N5": [7.25, 0.51, 3.97], "N6": [9.35, 7.92, 1.51], "N7": [2.83, 6.59, 3.69], "N8": [6.58, 8.0, 3.61], "N9": [4.87, 3.47, 5.88], "N10": [1.33, 0.74, 10.61], "N11": [2.66, 8.43, 6.0], "N12": [3.5, 10.51, 1.54], "N13": [9.22, 5.3, 0.28], "N14": [0.47, 10.29, 5.78], "N15": [8.69, 10.05, 10.65], "N16": [6.85, 6.48, 1.31], "N17": [10.92, 7.11, 3.71], "N18": [3.89, 5.09, 1.37], "N19": [2.04, 6.16, 10.32], "N20": [1.95, 9.88, 8.11], "N21": [6.34, 1.31, 6.62], "N22": [5.47, 5.63, 9.98], "N23": [1.88, 7.98, 1.6], "N24": [10.77, 5.55, 8.6], "N25": [2.93, 4.0, 3.85], "N26": [4.69, 7.68, 1.34], "N27": [8.09, 1.67, 8.77], "N28": [4.8, 7.43, 5.56], "N29": [6.72, 2.89, 4.08], "N30": [7.58, 9.65, 8.17], "N31": [2.05, 2.85, 5.73], "N32": [10.25, -0.04, 8.55], "N33": [5.35, 5.42, 3.75], "N34": [8.02, 5.11, 8.52], "N35": [9.54, 5.86, 6.01], "N36": [0.86, 2.49, 1.92], "N37": [0.3, 8.65, 10.29], "N38": [3.69, 9.12, 3.49], "N39": [1.55, 3.73, 10.6], "N40": [7.3, 3.44, 10.73], "N41": [10.88, 4.27, 4.09], "N42": [4.73, 9.72, 7.41], "N43": [5.84, 3.13, 8.7], "N44": [8.96, 3.05, 2.29], "O45": [6.29, 0.71, 10.39], "O46": [0.34, 7.77, 7.07], "O47": [1.95, 0.72, 3.89], "O48": [6.03, 8.27, 9.91], "O49": [2.86, 8.91, 10.51], "O50": [10.34, 1.63, 4.09], "O51": [3.95, 7.26, 8.25], "O52": [1.28, 5.48, 6.0], "O53": [9.19, 1.22, 6.46], "O54": [0.64, 2.01, 7.7], "O55": [7.22, 1.41, 1.57], "O56": [8.78, 5.78, 3.1], "O57": [8.95, 8.87, 4.18], "O58": [8.04, 3.49, 6.53], "O59": [10.03, 2.57, 10.71], "O60": [1.28, 5.42, 1.89], "O61": [6.84, 9.31, 5.75], "O62": [6.55, 7.17, 7.9], "O63": [6.74, 9.43, 1.44], "O64": [3.84, 0.51, 9.84], "O65": [0.08, 9.72, 2.98], "O66": [2.2, 4.15, 8.12], "Si67": [9.97, 5.73, 4.25], "Si68": [1.35, 4.88, 9.32], "Si69": [1.69, 7.78, 10.83], "Si70": [1.44, 6.79, 2.74], "Si71": [4.1, 8.18, 6.9], "Si72": [7.39, 8.16, 8.93], "Si73": [6.05, 1.45, 4.75], "Si74": [6.26, 7.97, 1.94], "Si75": [8.14, 5.13, 6.73], "Si76": [8.88, 3.58, 0.58], "Si77": [2.27, 5.05, 0.65], "Si78": [10.57, 2.9, 3.01], "Si79": [2.83, 0.15, 0.1], "Si80": [5.19, 6.1, 0.76], "Si81": [2.08, 2.7, 7.38], "Si82": [3.43, 8.73, 1.81], "Si83": [6.05, 4.27, 4.82], "Si84": [6.04, 6.73, 4.68], "Si85": [7.97, 2.02, 7.12], "Si86": [0.76, 10.09, 9.39], "Si87": [3.78, 5.25, 3.12], "Si88": [1.28, 9.05, 6.69], "Si89": [0.08, 6.16, 6.92], "Si90": [3.43, 7.88, 4.6], "Si91": [3.47, 0.17, 8.29], "Si92": [5.33, 7.04, 9.05], "Si93": [7.73, 2.02, 2.98], "Si94": [10.62, 0.82, 7.11], "Si95": [6.78, 2.12, 9.77], "Si96": [1.5, 4.24, 4.89], "Si97": [6.36, 10.09, 7.05], "Si98": [6.67, 4.49, 9.46], "Si99": [7.17, 0.12, 0.64], "Si100": [3.39, 0.25, 3.37], "Si101": [0.43, 0.3, 4.22], "Si102": [3.54, 2.79, 4.89], "Si103": [10.03, 8.44, 3.06], "Si104": [8.55, 6.32, 1.54], "Si105": [0.7, 2.42, 0.31], "Si106": [5.05, 2.54, 7.3], "Si107": [9.27, 5.8, 9.52], "Si108": [8.68, 0.1, 9.11], "Si109": [9.56, 8.53, 10.86], "Si110": [7.42, 9.37, 4.25], "Cu111": [8.34, 6.89, 7.47]}}, "gap_in_hse06_ev": 4.23, "gap_in_r2scan_ev": 3.28, "levels": [{"charges": "+2/+1", "above_valence_edge_in_hse06_ev": 0.05, "below_conduction_edge_in_hse06_ev": 4.18, "above_valence_edge_in_r2scan_ev": -0.54, "notes_on_hse06": ["Here a carrier lies mainly on the film's atoms beyond the defect's first neighbours at charge +2, in a trap that the film has anyway or that the defect made."]}, {"charges": "+1/0", "above_valence_edge_in_hse06_ev": 2.8, "below_conduction_edge_in_hse06_ev": 1.44, "above_valence_edge_in_r2scan_ev": 1.99}, {"charges": "0/−1", "above_valence_edge_in_hse06_ev": 2.01, "below_conduction_edge_in_hse06_ev": 2.23, "above_valence_edge_in_r2scan_ev": 1.24}, {"charges": "+1/−1", "above_valence_edge_in_hse06_ev": 2.4, "below_conduction_edge_in_hse06_ev": 1.83, "above_valence_edge_in_r2scan_ev": 1.62}], "vertical_levels": [{"from_charge": "0", "to_charge": "+1", "above_valence_edge_in_hse06_ev": 1.09, "below_conduction_edge_in_hse06_ev": 3.14}, {"from_charge": "0", "to_charge": "−1", "above_valence_edge_in_hse06_ev": 3.89, "below_conduction_edge_in_hse06_ev": 0.34}, {"from_charge": "−1", "to_charge": "0", "above_valence_edge_in_hse06_ev": 0.6, "below_conduction_edge_in_hse06_ev": 3.63}], "u_by_charge_in_hse06_ev": {"0": -0.79}, "states_in_hse06": [{"charge": "+2", "unpaired_electrons": 1, "carriers": "some trapped elsewhere in the film", "lowest_of_the_charges_tried_at_fermi_levels": "below 0.05 eV", "formation_energy_in_r2scan_ev": 1.96, "correction_included_in_hse06_ev": 1.4, "bonds_of_the_added_Cu": "O at 2.07, N at 2.10 Å", "atoms_with_most_spin": [{"atom": "N36", "spin": 0.84, "from_the_added_atom_angstrom": 7.3, "bonds": "Si at 1.72, Si at 1.72 Å"}], "unpaired_electrons_tried_in_either_method": [1], "starts": {"HSE06": 3, "r²SCAN": 19}, "largest_force_ev_per_angstrom": 0.019, "relaxed_positions_of_atoms_that_moved_over_0.15_angstrom": {"N30": [7.71, 9.57, 8.05], "Cu111": [9.2, 8.66, 6.9]}}, {"charge": "+1", "unpaired_electrons": 0, "carriers": "on or beside the defect", "lowest_of_the_charges_tried_at_fermi_levels": "above 0.05 eV and below 2.40 eV", "formation_energy_in_r2scan_ev": 1.42, "correction_included_in_hse06_ev": 0.47, "bonds_of_the_added_Cu": "O at 2.08, N at 2.11 Å", "unpaired_electrons_tried_in_either_method": [0, 2], "starts": {"HSE06": 2, "r²SCAN": 14}, "largest_force_ev_per_angstrom": 0.016, "relaxed_positions_of_atoms_that_moved_over_0.15_angstrom": {"N30": [7.7, 9.58, 8.06], "Cu111": [9.22, 8.67, 6.9]}}, {"charge": "0", "unpaired_electrons": 1, "carriers": "on or beside the defect", "formation_energy_in_r2scan_ev": 3.42, "bonds_of_the_added_Cu": "N at 2.14, O at 2.37, Si at 2.50 Å", "atoms_with_most_spin": [{"atom": "Cu111", "spin": 0.37}, {"atom": "Si72", "spin": 0.17, "from_the_added_atom_angstrom": 2.5, "bonds": "O at 1.69, N at 1.74, O at 1.76, N at 1.76, Cu at 2.50 Å"}], "other_minima": [{"uncorrected_energy_over_this_in_hse06_ev": 0.47, "unpaired_electrons": 1}], "unpaired_electrons_tried_in_either_method": [1], "starts": {"HSE06": 2, "r²SCAN": 19}, "largest_force_ev_per_angstrom": 0.014, "relaxed_positions_of_atoms_that_moved_over_0.15_angstrom": {"O48": [6.2, 8.23, 9.81], "O62": [6.41, 7.09, 7.81], "Si72": [7.52, 8.03, 8.67], "Cu111": [8.91, 7.79, 6.61]}}, {"charge": "−1", "unpaired_electrons": 0, "carriers": "on or beside the defect", "lowest_of_the_charges_tried_at_fermi_levels": "above 2.40 eV", "formation_energy_in_r2scan_ev": 4.66, "correction_included_in_hse06_ev": 0.04, "bonds_of_the_added_Cu": "N at 2.12, O at 2.17, Si at 2.20, O at 2.41 Å", "unpaired_electrons_tried_in_either_method": [0], "starts": {"HSE06": 1, "r²SCAN": 16}, "largest_force_ev_per_angstrom": 0.021, "relaxed_positions_of_atoms_that_moved_over_0.15_angstrom": {"N22": [5.53, 5.78, 9.99], "N35": [9.63, 5.73, 5.92], "O48": [5.77, 8.55, 10.18], "O61": [6.72, 9.41, 5.71], "O62": [6.47, 7.33, 7.96], "Si72": [7.99, 7.98, 8.08], "Si92": [5.43, 7.37, 9.23], "Si99": [7.04, 0.05, 0.56], "Cu111": [9.03, 7.75, 6.16]}}]}